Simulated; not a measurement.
{"formula": "La2Ni15Ag2", "space_group": "R-3m", "property": "relaxed structure and formation energy", "method": {"name": "r²SCAN", "program": "dft", "known_error": "On magnetic metals in our tests, it missed measured formation enthalpies by 0.08 eV per atom and volumes by 2% on average. Its competing phases and elements may have used any of our builds. Put on one zero, their energies agreed within 0.13 meV per atom in nine of ten, but about one magnetic run in fifty ended in another state."}, "notes": ["A learned potential took the relaxation's first steps, and DFT finished it. No distortion of lower symmetry was looked for, except any that an order of spins or orbitals brings, so the crystal may be unstable against one.", "The hull is built from a list of measured and predicted phases of these elements, in the same method. Most of those were relaxed by a learned potential and then loosely by DFT, which in a few left the potential's cell as it was.", "In our tests the cohesive energies of 22 transition metals missed by 0.4 eV per atom on average, and a compound carries its elements' errors in proportion.", "The states at the Fermi level are averaged over about 0.1 eV.", "A label such as Ni1 counts that element's sites, in the structure's order.", "The formation energy is relative to double hcp La, ferromagnetic fcc Ni and fcc Ag.", "Our list of phases has no other structure of this formula, so none was compared.", "r²SCAN can give a metal moments that are too large, or that the real one lacks, and can choose the wrong order."], "values": {"formation_energy_eV_per_atom": -0.064, "energy_above_hull_meV_per_atom": 84, "cohesive_energy_eV_per_atom": 4.45, "band_gap_eV": 0.0, "states_at_fermi_level_per_eV_per_atom": 1.08, "unenhanced_sommerfeld_coefficient_mJ_per_K2_per_mol_of_atoms": 2.54, "density_g_per_cm3": 8.98, "volume_Å3_per_atom": 13.38, "magnetic_order": "ferromagnetic", "kind_of_order_is_decided_in_this_method": true, "net_moment_μB_per_formula_unit": 6.81, "dimensions_of_bonding": 3, "is_polar": false, "nearest_neighbours_Å": {"Ni–Ni": 2.41, "Ag–Ag": 2.54, "La–Ag": 2.98}, "neighbours": {"La": "1 Ag at 2.98 Å, 18 Ni at 2.99 to 3.30 Å and 1 La at 3.71 Å", "Ni1": "8 Ni (4 at 2.41 and 4 at 2.46 Å), 2 Ag at 2.57 Å and 2 La at 3.30 Å [icosahedron]", "Ni2": "8 Ni (2 at 2.41, 4 at 2.52 and 2 at 2.57 Å), 2 Ag at 2.82 Å and 2 La at 3.01 Å", "Ni3": "8 Ni at 2.45 to 2.57 Å, 1 Ag at 2.62 Å and 3 La (1 at 2.99, 1 at 3.14 and 1 at 3.23 Å) [distorted icosahedron]", "Ag": "1 Ag at 2.54 Å, 12 Ni (3 at 2.57, 3 at 2.62 and 6 at 2.82 Å) and 1 La at 2.98 Å"}, "lowest_mixture_of_other_formulas": [{"formula": "LaNi5", "space_group": "P6/mmm", "share_of_atoms": 0.632, "formation_energy_eV_per_atom": -0.235, "structure_is_from": "the Materials Project"}, {"formula": "Ni", "share_of_atoms": 0.263}, {"formula": "Ag", "share_of_atoms": 0.105}], "energy_above_that_mixture_meV_per_atom": 84}, "structure": {"cell": {"a": 8.496, "c": 12.2}, "sites": [["La", "6c", 0, 0, 0.348], ["Ni", "9d", 0.5, 0, 0.5], ["Ni", "18f", 0.2967, 0, 0], ["Ni", "18h", 0.1677, 0.8323, 0.1772], ["Ag", "6c", 0, 0, 0.1041]], "relaxed_in": "r²SCAN", "before_relaxation": {"source": "a guess, made by putting other elements into a known structure and scaling its cell", "space_group": "R-3m", "cell": {"a": 8.497, "c": 12.314}, "sites": [["La", "6c", 0, 0, 0.3429], ["Ni", "9d", 0.5, 0, 0.5], ["Ni", "18f", 0.2908, 0, 0], ["Ni", "18h", 0.1649, 0.8351, 0.1779], ["Ag", "6c", 0, 0, 0.0975]]}}, "run_times": {"relaxation_and_ground_state": ["The learned potential PET-OMat, first guess at the structure, which DFT may not use (19 atoms): 10 s on 4 vCPUs (AMD EPYC).", "r²SCAN single point, 2 runs (19 atoms): 17 s (50 k-points, spin-polarised) and 20 s (6×6×6 k-mesh, light settings) on 4 vCPUs.", "r²SCAN single point, 10 runs (spin-polarised): from 22 s to 3.8 min (both of those: 19 atoms, 6×6×6 k-mesh, light settings) on 16 vCPUs (Intel Xeon), summing to 11 min.", "r²SCAN relaxation, 4 runs (spin-polarised): from 49 s (19 atoms, 175 k-points, 5 steps) to 4.0 min (38 atoms, 98 k-points, 5 steps) on 16 vCPUs (Intel Xeon), summing to 8.7 min.", "r²SCAN single point (38 atoms, 108 k-points, spin-polarised, light settings): 15 min on 16 vCPUs (Intel Xeon).", "r²SCAN single point with band energies (19 atoms, 400 k-points, bands at 110 k-points, spin-polarised): 79 s on 16 vCPUs (Intel Xeon).", "Together these used 9.6 vCPU-hours."]}}